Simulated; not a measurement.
{"formula": "LiH", "space_group": "Fm-3m", "property": "point defect", "of": {"defect": "Li vacancy"}, "method": {"name": "r²SCAN supercell at one k-point, searched from several starting structures in PBEsol, corrected for its size, and set against HSE06's band edges", "program": "VASP 6.6.1, with our DFT code for the band edges and the permittivity, and pydefect 0.10.1 for the correction"}, "notes": ["Charges from +1 to −1 were calculated, in a supercell of 96 atoms whose images lie 9.8 Å apart. There, at one mean-value k-point, away from Γ, VASP relaxed eight defect structures with PBEsol, and then, with r²SCAN, the best at each charge that the defect held. A relaxation stops, often at its first step in the second functional, once it is predicted to gain under 4 meV more in the first or 8 meV in the second, and that gain is counted. One that runs out of steps may have up to 50 meV left. The size correction (after Kumagai and Oba) uses a static permittivity of 13.4.", "Aligned by the mean electrostatic potential, HSE06's valence-band top lies 0.40 eV below r²SCAN's, and its conduction-band bottom 0.07 eV below r²SCAN's, whose gap is 3.64 eV with the supercell's settings. Unless it is said below, a deep level stays put while those edges move, so its depth changes by that edge's shift.", "The remaining notes are on the crystal's structure and ground state.", "The gap in r²SCAN is typically 20 to 30% too narrow, by our tests."], "caution": "Some of these results are doubtful; see the notes after them.", "structure": {"cell": {"a": 4.005}, "sites": [["Li", "4a", 0, 0, 0], ["H", "4b", 0.5, 0.5, 0.5]], "relaxed_in": "r²SCAN", "starting_structure": "a measured one, of the deuterated compound, from the Crystallography Open Database"}, "values": {"host_band_gap_eV": 3.97, "stable_charges": [1, -1], "transition_levels": [{"charges": "+1/-1", "above_valence_band_eV": 1.58, "below_conduction_band_eV": 2.39}], "formation_energy_with_fermi_level_at_valence_band_top_eV": {"+1": 0.63, "-1": 3.8}, "formation_energy_with_fermi_level_in_mid_gap_eV": 1.81, "growth_for_these_energies": {"favours_the_defect": "most", "chemical_potentials_from_elements_at_0_K_eV": {"Li": -0.23}, "in_equilibrium_with": ["H₂ gas at 1000 K and 1 bar"]}, "opposite_growth": {"chemical_potentials_from_elements_at_0_K_eV": {"Li": 0.0}, "in_equilibrium_with": ["elemental Li"], "adds_to_formation_energy_eV": 0.23}}, "ground_state": {"method": "r²SCAN", "program": "our DFT code", "energy_above_hull_meV_per_atom": 0, "magnetic_order": "none"}, "notes_on_the_results": {"notes": ["The level (+1/−1) takes more than one electron at once (negative U), and there the charge 0 lies 0.91 eV higher with its hole self-trapped (and its self-interaction taken out).", "At a charge of −1, its 6 nearest H (at first 2.00 Å away) move about 0.15 Å outwards. At a charge of +1, one H atom nearby moves 1.2 Å towards the site, and then has 1 H at 0.76 Å, while one other H atom moves 1.1 Å towards the site.", "At a charge of 0 the hole is trapped on the sites of two H that were 3.02 Å apart and have joined into H₂, and its level is taken to move with the valence-band top. The orbital beside those two H is unlike the valence band's, so a better functional would move the two differently, and the energy is less certain than usual. Zero-point motion, which is large for H, is left out.", "With the Fermi level at the valence-band top, the formation energy is 3.13 eV at a charge of 0. By these runs that charge is never stable.", "H₂ is taken as no richer than at 1000 K and 1 bar, and all else is at 0 K. With the Fermi level less than 0.17 eV below the conduction-band bottom its energy is below zero, so it would form until it had pushed the Fermi level back.", "Only the nearest neighbours are listed, so longer bonds may be left out. HSE06 often makes so wide a gap too narrow, by a few tenths of an eV or, in the widest, by over 2 eV, so levels may lie further from one edge or both than is given, and one just inside the true gap may be missed. The edges' error also passes into the formation energies of charged states, and of those with a shallow or localised carrier.", "The remaining notes are on the crystal's structure and ground state.", "Its volume ends 5% smaller than in the measured structure from which it began, which is beyond the usual error."], "on_the_method": {"known_error": "This sort of defect wasn't checked systematically, but donors' levels deeper than 0.1 eV were 0.4 eV from measured ones on average, and anion vacancies' 0.6 eV; formation energies were 0.5 eV off for Schottky and Frenkel pairs, nearly all in halides, and a like calculation of neutral oxygen vacancies was 0.8 eV off."}}, "run_times": {"this_property": ["Our DFT code, r²SCAN single point (2 atoms, 8×8×8 k-mesh): 3 s on 4 vCPUs (Intel Xeon).", "Our DFT code, HSE06 single point with band energies (2 atoms, 7×7×7 k-mesh, bands at 1 k-point): 3 s on 16 vCPUs (Intel Xeon).", "Our DFT code, r²SCAN single point with band energies (2 atoms, 10×10×10 k-mesh, bands at 4 k-points): 3 s on 4 vCPUs (Intel Xeon).", "Our DFT code, r²SCAN DFPT Γ-point phonons, permittivity and Born charges with their ground state (2 atoms, 8×8×8 k-mesh, 12×12×12 k-mesh for the density and further k-points of its own for the field's response): 8 s on 4 vCPUs (Intel Xeon).", "pydefect, finite-size charge corrections, 15 runs: 2 to 3 s each on 4 vCPUs, summing to 31 s.", "Its runs, timed or not, include those on the perfect crystal, and any on an element, but not those behind its hull of competing phases."]}}